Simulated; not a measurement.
{"formula": "CaV2O4", "space_group": "P2_1/c", "property": "surface energy and band edges", "of": {"face": "(0 1 0)", "termination": "O, with O at 0.59 Å and Ca at 0.69 Å beneath it as cut"}, "method": {"name": "r²SCAN+U (U = 1 eV on V) on a slab, with HSE06 for the band edges that are marked so", "program": "dft", "known_error": "Magnets with a gap are untested, and on ten faces of other crystals ionisation energies were on average 0.8 eV too low in r²SCAN and 0.4 eV off in HSE06, and up to 1.7 and 1.1 too low. No slab in those tests had a U."}, "notes": ["The slab was started in the crystal's magnetic order, and no other was tried at the face.", "The band edges are the crystal's own, and leave out the face's states in the gap.", "The moments are sizes, for each element's outermost atoms, however deep those lie. Each is within a sphere whose radius is about 0.4 of its atom's shortest bond, so a change in that bond at the face changes the value by that alone.", "The cut breaks 21.6 Ca–O (2.47 to 2.55 Å) and 7.2 V–O (1.98 Å) bonds per nm², for the two new faces together.", "The slab is bare and stoichiometric. A learned potential (PET-OMat) chose its cut and starting positions, from which r²SCAN+U relaxed it, with its middle held. A reconstruction may have been missed.", "The remaining notes are on the crystal's structure and ground state.", "In our tests on oxides, the gap in r²SCAN with a U missed measured ones by 0.5 eV on average, and was about as often too wide as too narrow.", "r²SCAN+U can choose the wrong magnetic order, or give one to a crystal that really has none.", "With a U, an order of the d orbitals can distort a crystal far more than it really does."], "caution": "Some of these results are doubtful; see the notes after them.", "values": {"surface_energy_J_per_m2": 1.56, "ionisation_energy_eV": 4.37, "electron_affinity_eV": 3.09, "ionisation_energy_hse06_eV": 5.18, "electron_affinity_hse06_eV": 2.47, "gap_at_face_eV": 0.44, "filled_surface_states_above_valence_top_eV": 0.64, "empty_surface_states_below_conduction_bottom_eV": 0.2, "tensile_surface_stress_averaged_over_directions_N_per_m": 0.2, "outer_atoms_move_out_from_slab_middle_A": {"O": -0.13}, "moment_within_spheres_of_topmost_atoms_μB": {"V": 1.43}, "their_moment_within_spheres_in_the_crystal_μB": {"V": 1.5}}, "structure": {"cell": {"a": 3.021, "b": 10.671, "c": 9.198, "beta": 90.84}, "sites": [["Ca", "4e", 0.2404, 0.154, 0.244], ["V", "4e", 0.2499, 0.1118, 0.5664], ["V", "4e", 0.2563, 0.6048, 0.581], ["O", "4e", 0.2225, 0.2188, 0.9782], ["O", "4e", 0.2484, 0.5725, 0.0819], ["O", "4e", 0.2583, 0.5253, 0.3835], ["O", "4e", 0.271, 0.6632, 0.7907]], "relaxed_in": "r²SCAN+U (U = 1 eV on V)", "starting_structure": "a measured one from the Crystallography Open Database", "slab": {"atoms": 112, "thickness_A": 21.3, "surface_cell": {"a": 6.04, "b": 9.2, "gamma": 89.2}}}, "ground_state": {"method": "r²SCAN+U", "program": "dft", "energy_above_hull_meV_per_atom": 0, "magnetic_order": "antiferromagnetic"}, "notes_on_the_results": {"notes": ["In HSE06 the crystal and the slab may have their open shells in different states, so its band edges are less sure.", "In the slab's middle, the orbitals that have a U started from the crystal's own filling. Near its faces they went on from a thinner slab's, which had started from that too. The free atoms were slightly shaken. Some or all of the outer V ions ended in another filling than the crystal's. The outer ions' other fillings weren't searched, and one may lie lower.", "The remaining notes are on the crystal's structure and ground state.", "The crystal's relaxation began in space group Pnma with 28 atoms in the primitive cell, and didn't keep that symmetry."]}, "run_times": {"this_property": ["The learned potential PET-OMat, first guess at the structure, which DFT may not use (56 atoms): 10 s on 4 vCPUs (AMD EPYC).", "The learned potential PET-OMat, screening and relaxations of candidate slabs, 6 runs: from 8 s (at most 96 atoms) to 5.1 min (at most 200 atoms, 6 faces) on 16 vCPUs, summing to 10 min.", "r²SCAN+U relaxation in a fixed cell, 5 runs (56 atoms, spin-polarised): from 9.7 min (6 k-points, cell with vacuum, 8 steps) to 52 min (80 k-points, 7 steps) on 16 vCPUs (AMD EPYC), summing to 2.2 h.", "r²SCAN+U relaxation in a fixed cell, 3 runs (spin-polarised, cell with vacuum): from 55 min (112 atoms, 12 k-points, 8 steps) to 6.3 h (168 atoms, 12 k-points, 9 steps) on 32 vCPUs, summing to 11 h.", "r²SCAN+U single point, 7 runs (spin-polarised): from 47 s (56 atoms, 36 k-points) to 13 min (112 atoms, 6 k-points, cell with vacuum) on 16 vCPUs (AMD EPYC), summing to 28 min.", "r²SCAN+U single point, 3 runs (spin-polarised, cell with vacuum): from 19 min (112 atoms, 20 k-points) to 68 min (168 atoms, 15 k-points) on 32 vCPUs, summing to 1.8 h.", "r²SCAN+U single point with band energies (112 atoms, 20 k-points, bands at 17 k-points, spin-polarised, cell with vacuum): 38 min on 32 vCPUs (Intel Xeon).", "r²SCAN+U single point with band energies (56 atoms, 12 k-points, bands at 1 k-point, spin-polarised): 38 s on 16 vCPUs (AMD EPYC).", "HSE06 single point with band energies (56 atoms, 12 k-points, bands at 3 k-points, spin-polarised): 11 min on 32 vCPUs (AMD EPYC).", "HSE06 single point, with its SCF unconverged (56 atoms, 6 k-points, spin-polarised, cell with vacuum): 10 min on 16 vCPUs (AMD EPYC).", "HSE06 single point, with its SCF unconverged, 2 runs (112 atoms, 6 k-points, spin-polarised, cell with vacuum): 44 to 49 min each on 32 vCPUs (AMD EPYC).", "HSE06 single point (56 atoms, 6 k-points, spin-polarised, cell with vacuum): 2.3 h on 16 vCPUs (Intel Xeon).", "r²SCAN+U relaxation in a fixed cell, with its SCF unconverged (112 atoms, 6 k-points, spin-polarised, cell with vacuum): 33 min on 16 vCPUs (AMD EPYC).", "r²SCAN+U single point with band energies, out of memory (168 atoms, 15 k-points, bands at 17 k-points, spin-polarised, cell with vacuum): 63 min on 32 vCPUs (Intel Xeon).", "r²SCAN+U single point, with its SCF unconverged, 4 runs (168 atoms, 8 k-points, spin-polarised, cell with vacuum): 52 min to 3.4 h each on 32 vCPUs (AMD EPYC), summing to 9.1 h.", "r²SCAN+U single point, out of memory, 2 runs (168 atoms, 8 k-points, spin-polarised, cell with vacuum): 26 to 27 s each on 32 vCPUs (AMD EPYC).", "Together these used 917 vCPU-hours.", "These runs were for 4 cuts of its faces together."]}}